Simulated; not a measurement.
{"material": "amorphous SiO₂/largely crystalline HfO₂ with an oxide layer of 50% P and 50% V, at 10.9×10¹⁴ cations/cm²", "family": "thinner and thicker dipole layers between amorphous silica and largely crystalline hafnia", "design": {"dopant": "P", "codopant": "V", "share": 50, "cations": 12}, "added_cations_1e14_per_cm2": {"P": 5.44, "V": 5.44}, "method": "Learned potentials made this structure. NEP89 quenched the two films, and PET-MAD relaxed them, and then, with every mass set to 25 u, melted the middle of the stack at 5000 K, held it at 3200 K for 4.5 ps, cooled it to 1400 K in 9 ps and then to 100 K, and relaxed it. r²SCAN at 500 eV (PAW, Γ point, dipole correction) then relaxed it for up to 12 steps, towards 0.12 eV/Å. Atoms tagged 0 stayed where the potentials put them, and those tagged 2 moved as one body. The undoped stacks' and crystalline oxides' values were calculated beforehand in the DFT code, with the same PAW files. A threshold shift is the vacuum step of a blank, which is the same stack with a layer of HfO₂, less this stack's. In trials with P alone, at eight cations a cell, no chain of bonds joined the silica to the hafnia in 3 of 16 cells. The shift of such a cell is that of two separate faces with the oxide between them, and not of a bonded gate stack. The blank's layer has as many cations as this one. What HSE06 adds to the blank is taken from a blank with eight. No cell was tested for whether bonds still join the silica to the hafnia.", "check_against_measurements": "At this dose the method failed its check. With La, Al and Y, mean shifts from the blank were 0.37 V off, where predicting no shift gives 0.29, though the three came out in the measured order. From the stack with no layer, which wasn't the check's zero, they were 0.20 V off. The measured values were interpolated or scaled from other doses, and the other elements and quantities are unchecked at this one. No measured shift was compared for P. No measured shift was compared for V.", "limits": "There is no silicon channel, gate metal or fixed charge, and the layer was put at the interface by hand. The potentials have no explicit long-range electrostatics. PET-MAD's energies favour large dipoles more than r²SCAN's do, so it probably exaggerates differences between layers. The slab's free faces can set its gap. The melt's height is fixed by an assumed volume for each oxide, which the added thickness mostly repeats.", "note": "This is one small glass. Its step scatters from glass to glass by 0.6 to 1.2 V, depending on the layer, so only the mean of many is a prediction. A state's shares are as the DFT code divides it among the atoms, and another division would give other shares.", "zero_of_the_shifts": "The blank only adds HfO₂ to HfO₂, which should shift nothing, yet its vacuum step lies 0.41 ± 0.05 V from that of the stack with no layer, for an unknown cause. So the zero of these shifts is unsure by about that much, and those from the blank were mostly more negative than the measured ones.", "r2SCAN": {"vacuum_step_hafnia_less_silica_eV": -1.101, "slab_gap_eV": 1.992, "highest_filled_state_shares": {"O": 0.93, "Si": 0.0, "Hf": 0.0, "P": 0.05, "V": 0.01}, "lowest_empty_state_shares": {"O": 0.27, "Si": 0.01, "Hf": 0.01, "P": 0.01, "V": 0.71}, "threshold_shift_V": -0.846, "largest_force_left_eV_per_angstrom": 0.441, "dopants": {"P": {"effective_coordination_number": 3.91, "oxygen_bond_angstrom": 1.536, "share_of_its_oxygens_on_Si": 0.21, "share_of_its_oxygens_on_Hf": 0.38}, "V": {"effective_coordination_number": 3.52, "oxygen_bond_angstrom": 1.706, "share_of_its_oxygens_on_Si": 0.13, "share_of_its_oxygens_on_Hf": 0.26}}, "Si_O_Si_bridges": 44, "oxygens_on_one_Si": 8, "O_O_bonds": 0}, "structure_from_the_learned_potentials": {"cell_angstrom": [10.5, 10.5, 32.0], "elements": "O O O O O Si O Si O O O O Si O Si O Si O Si O O O O Si O Si Si Si O Si O O O Si O Si Si O Si Si O O Si O O Si O Si O O O O O O O Si Si O O O O Si O O O O O O Si O O Si O O O O Hf O Hf Hf Hf Hf O O O O O O O Hf O O O O O O Hf O Hf Hf O O O O O O Hf O O O O Hf O Hf O O O Hf O Hf O O O O Hf O O O O O Hf Hf Hf O O Hf Hf O O Hf O Hf Hf Hf P P O O O P O O V V O O V O O O O O O O P O O O O O O O V O O P O V O O O O O P O V", "tags": "111010001010100110011111111010010001111111010010001100111010000001000010112111222221212221211121221211112122112121212222221122122212111112112112111111111111111111111111111111111111111111", "positions_angstrom": [[4.566, 2.202, 10.097], [2.337, 7.645, 9.869], [5.92, 5.5, 11.491], [7.817, 4.798, 8.02], [10.061, 4.182, 12.337], [1.522, 1.25, 6.27], [5.402, 3.393, 7.764], [4.64, 0.647, 6.401], [6.278, 10.236, 13.217], [2.52, 8.545, 5.45], [4.07, 4.885, 9.728], [1.077, 5.396, 6.75], [5.479, 1.008, 9.472], [9.558, 6.74, 7.982], [8.636, 4.002, 6.864], [9.454, 0.914, 9.136], [2.48, 7.589, 11.489], [3.071, 0.876, 6.156], [10.462, 2.067, 8.623], [2.902, 9.137, 11.895], [1.237, 7.091, 12.419], [7.561, 6.743, 9.759], [5.294, 2.019, 12.651], [9.045, 5.178, 13.133], [4.393, 0.751, 14.81], [0.985, 6.511, 13.921], [5.726, 1.095, 13.89], [1.106, 8.886, 6.167], [8.28, 6.248, 12.223], [4.436, 5.568, 5.768], [0.708, 10.421, 5.707], [0.477, 2.899, 9.948], [4.964, 9.688, 5.767], [10.241, 6.297, 6.562], [1.336, 2.779, 5.664], [6.573, 9.756, 11.675], [4.343, 5.189, 11.275], [6.995, 1.5, 9.356], [4.082, 2.311, 11.634], [8.304, 1.165, 10.23], [3.632, 6.519, 11.823], [9.476, 4.973, 10.004], [2.011, 4.146, 6.296], [0.817, 10.418, 11.093], [1.316, 8.785, 7.794], [4.153, 4.334, 8.248], [2.938, 1.141, 11.75], [5.995, 3.208, 6.239], [0.04, 7.7, 5.784], [4.352, 5.691, 7.389], [9.973, 5.99, 14.144], [5.42, 6.894, 17.336], [7.597, 3.036, 6.133], [9.241, 5.176, 5.895], [2.89, 10.154, 9.618], [9.821, 3.633, 10.832], [7.041, 6.669, 11.291], [9.753, 3.099, 7.605], [6.535, 8.146, 11.702], [5.626, 4.54, 5.374], [3.855, 8.33, 7.688], [4.02, 8.399, 6.059], [4.667, 7.1, 5.323], [5.421, 1.825, 5.635], [1.115, 1.322, 7.815], [5.477, 10.284, 10.576], [2.792, 3.655, 7.65], [5.012, 0.698, 7.985], [2.661, 8.774, 8.711], [3.067, 4.83, 5.254], [3.721, 3.853, 11.986], [8.626, 5.834, 8.95], [2.476, 1.176, 16.524], [2.347, 6.146, 19.258], [2.312, 2.057, 26.744], [0.664, 0.62, 21.305], [2.325, 1.498, 20.803], [5.878, 0.351, 22.955], [7.562, 8.454, 26.317], [2.31, 5.868, 25.222], [0.561, 8.456, 26.32], [0.562, 3.204, 26.319], [7.562, 6.981, 24.929], [9.4, 8.378, 22.17], [0.561, 9.706, 24.735], [5.345, 5.84, 23.062], [0.562, 1.733, 24.93], [5.813, 7.31, 26.743], [0.562, 4.456, 24.737], [8.355, 3.709, 18.975], [9.309, 9.748, 26.691], [2.421, 0.336, 23.142], [9.391, 3.178, 22.481], [7.379, 2.984, 20.569], [9.31, 2.057, 26.743], [9.328, 0.235, 23.174], [4.062, 8.454, 26.32], [7.56, 1.732, 24.929], [6.009, 1.745, 21.446], [5.811, 5.868, 25.221], [7.531, 0.118, 20.846], [8.825, 5.022, 20.411], [6.02, 3.352, 22.71], [7.265, 10.193, 18.356], [2.311, 7.308, 26.746], [6.926, 6.332, 21.336], [5.81, 0.619, 25.219], [9.311, 7.308, 26.745], [2.408, 8.268, 22.853], [2.41, 5.547, 23.081], [4.059, 4.454, 24.738], [0.672, 9.652, 22.543], [7.561, 9.705, 24.734], [3.964, 9.531, 22.607], [4.059, 9.704, 24.736], [10.15, 2.939, 18.66], [2.309, 9.749, 26.694], [2.311, 0.619, 25.22], [0.562, 6.982, 24.93], [9.311, 0.62, 25.218], [5.811, 2.058, 26.744], [5.811, 4.5, 26.696], [3.597, 10.409, 20.916], [9.219, 5.674, 23.104], [7.561, 3.204, 26.32], [4.061, 1.732, 24.93], [0.604, 5.901, 21.288], [4.061, 6.981, 24.933], [7.559, 4.455, 24.736], [2.308, 4.499, 26.696], [7.845, 4.341, 22.301], [9.312, 5.869, 25.221], [9.397, 6.949, 20.612], [5.021, 4.683, 18.49], [3.0, 5.052, 17.006], [2.392, 6.821, 21.384], [3.912, 4.01, 22.635], [9.311, 4.498, 26.693], [10.186, 7.514, 18.943], [7.849, 9.562, 22.665], [5.812, 9.75, 26.693], [0.436, 4.385, 22.658], [0.803, 9.17, 18.888], [4.061, 3.204, 26.321], [2.27, 10.367, 11.107], [1.747, 8.963, 15.531], [1.978, 3.13, 22.204], [6.748, 1.951, 14.839], [7.354, 5.371, 18.125], [5.952, 5.465, 17.548], [5.37, 1.216, 19.481], [1.259, 8.49, 20.744], [7.262, 3.605, 15.35], [6.016, 1.034, 18.01], [5.142, 9.858, 17.233], [7.993, 10.411, 11.213], [4.265, 8.448, 17.309], [1.989, 5.299, 14.331], [1.074, 3.406, 16.373], [3.771, 5.054, 20.901], [7.146, 2.269, 17.959], [1.689, 9.982, 14.494], [7.852, 4.361, 13.906], [1.49, 0.827, 18.898], [5.754, 6.96, 22.071], [3.27, 8.495, 15.858], [4.15, 2.375, 21.438], [4.5, 7.52, 21.329], [7.832, 8.355, 19.996], [8.509, 3.609, 16.322], [6.145, 8.252, 22.836], [4.827, 1.947, 16.933], [2.331, 4.279, 15.737], [6.025, 4.713, 16.146], [3.505, 3.024, 15.147], [8.072, 9.798, 19.589], [2.48, 3.317, 19.316], [0.746, 1.927, 17.676], [9.531, 10.122, 19.334], [3.165, 8.617, 18.494], [10.227, 1.05, 16.886], [1.125, 7.6, 15.082], [1.093, 9.158, 16.899], [3.721, 1.665, 15.898], [8.636, 2.541, 11.032], [3.28, 4.782, 19.191]]}, "structure_after_r2SCAN": {"cell_angstrom": [10.5, 10.5, 32.0], "elements": "O O O O O Si O Si O O O O Si O Si O Si O Si O O O O Si O Si Si Si O Si O O O Si O Si Si O Si Si O O Si O O Si O Si O O O O O O O Si Si O O O O Si O O O O O O Si O O Si O O O O Hf O Hf Hf Hf Hf O O O O O O O Hf O O O O O O Hf O Hf Hf O O O O O O Hf O O O O Hf O Hf O O O Hf O Hf O O O O Hf O O O O O Hf Hf Hf O O Hf Hf O O Hf O Hf Hf Hf P P O O O P O O V V O O V O O O O O O O P O O O O O O O V O O P O V O O O O O P O V", "tags": "111010001010100110011111111010010001111111010010001100111010000001000010112111222221212221211121221211112122112121212222221122122212111112112112111111111111111111111111111111111111111111", "positions_angstrom": [[4.566, 2.172, 10.086], [2.366, 7.667, 9.902], [6.026, 5.448, 11.537], [7.817, 4.798, 8.02], [10.23, 4.258, 12.287], [1.522, 1.25, 6.27], [5.402, 3.393, 7.764], [4.64, 0.647, 6.401], [6.344, 10.158, 13.161], [2.52, 8.545, 5.45], [4.15, 4.864, 9.738], [1.077, 5.396, 6.75], [5.507, 1.002, 9.466], [9.558, 6.74, 7.982], [8.636, 4.002, 6.864], [9.457, 0.92, 9.136], [2.603, 7.619, 11.52], [3.071, 0.876, 6.156], [10.462, 2.067, 8.623], [2.999, 9.187, 11.885], [1.453, 7.149, 12.564], [7.587, 6.727, 9.787], [5.296, 1.926, 12.611], [9.265, 5.253, 13.146], [4.699, 0.751, 14.903], [1.242, 6.538, 14.066], [5.877, 1.044, 13.816], [1.106, 8.886, 6.167], [8.41, 6.281, 12.25], [4.436, 5.568, 5.768], [0.708, 10.421, 5.707], [0.516, 2.895, 9.928], [4.964, 9.688, 5.767], [10.241, 6.297, 6.562], [1.336, 2.779, 5.664], [6.63, 9.71, 11.621], [4.443, 5.172, 11.281], [7.008, 1.55, 9.398], [4.095, 2.299, 11.622], [8.33, 1.188, 10.248], [3.775, 6.547, 11.775], [9.492, 4.959, 9.978], [2.011, 4.146, 6.296], [0.833, 10.342, 11.115], [1.316, 8.785, 7.794], [4.153, 4.334, 8.248], [2.895, 1.182, 11.712], [5.995, 3.208, 6.239], [0.04, 7.7, 5.784], [4.352, 5.691, 7.389], [10.197, 6.061, 14.162], [6.08, 6.778, 17.368], [7.597, 3.036, 6.133], [9.241, 5.176, 5.895], [2.884, 10.17, 9.598], [9.888, 3.649, 10.83], [7.129, 6.635, 11.336], [9.753, 3.099, 7.605], [6.59, 8.107, 11.689], [5.626, 4.54, 5.374], [3.855, 8.33, 7.688], [4.02, 8.399, 6.059], [4.667, 7.1, 5.323], [5.421, 1.825, 5.635], [1.115, 1.322, 7.815], [5.533, 10.239, 10.521], [2.792, 3.655, 7.65], [5.012, 0.698, 7.985], [2.661, 8.774, 8.711], [3.067, 4.83, 5.254], [3.788, 3.849, 11.994], [8.626, 5.834, 8.95], [3.176, 1.303, 16.904], [2.874, 6.039, 19.382], [2.876, 1.854, 26.825], [1.201, 0.082, 21.233], [2.84, 1.212, 20.993], [6.396, 0.148, 23.052], [8.126, 8.252, 26.398], [2.875, 5.666, 25.303], [1.126, 8.253, 26.401], [1.126, 3.002, 26.4], [8.126, 6.779, 25.01], [10.033, 8.094, 22.544], [1.125, 9.504, 24.816], [5.944, 5.627, 23.131], [1.127, 1.53, 25.01], [6.377, 7.107, 26.824], [1.126, 4.253, 24.818], [8.853, 3.508, 19.088], [9.874, 9.546, 26.772], [2.964, 0.149, 23.172], [9.876, 2.95, 22.57], [7.762, 2.901, 20.655], [9.875, 1.854, 26.824], [9.908, 0.042, 23.239], [4.627, 8.252, 26.401], [8.125, 1.529, 25.01], [6.455, 1.577, 21.517], [6.375, 5.665, 25.302], [8.041, 0.191, 21.011], [9.364, 4.795, 20.516], [6.507, 3.114, 22.845], [7.418, 9.72, 18.753], [2.876, 7.105, 26.826], [7.52, 6.189, 21.425], [6.375, 0.416, 25.3], [9.876, 7.105, 26.826], [3.0, 8.039, 22.975], [2.964, 5.31, 23.175], [4.624, 4.252, 24.819], [1.252, 9.308, 22.706], [8.125, 9.503, 24.814], [4.588, 9.302, 22.7], [4.624, 9.502, 24.817], [10.667, 2.831, 18.711], [2.873, 9.547, 26.774], [2.875, 0.417, 25.301], [1.126, 6.78, 25.011], [9.876, 0.417, 25.299], [6.376, 1.856, 26.825], [6.375, 4.297, 26.776], [4.231, 10.211, 21.031], [9.744, 5.458, 23.153], [8.126, 3.001, 26.401], [4.626, 1.53, 25.011], [1.147, 5.662, 21.413], [4.625, 6.778, 25.014], [8.124, 4.252, 24.817], [2.873, 4.296, 26.777], [8.334, 4.107, 22.412], [9.876, 5.666, 25.302], [9.889, 6.706, 20.93], [5.477, 4.59, 18.501], [3.385, 5.086, 17.061], [2.955, 6.582, 21.485], [4.429, 3.793, 22.725], [9.875, 4.295, 26.774], [10.458, 7.492, 19.266], [8.434, 9.386, 22.734], [6.376, 9.547, 26.774], [0.939, 4.143, 22.749], [1.1, 9.143, 19.245], [4.626, 3.001, 26.402], [2.288, 10.37, 11.092], [2.191, 8.798, 15.897], [2.442, 2.876, 22.287], [7.044, 1.893, 14.558], [7.842, 5.088, 18.148], [6.454, 5.301, 17.556], [5.78, 1.177, 19.48], [1.802, 8.174, 20.876], [7.547, 3.456, 15.269], [6.535, 0.796, 18.091], [5.749, 9.816, 17.041], [8.039, 10.396, 11.178], [4.954, 8.333, 17.314], [2.228, 5.29, 14.413], [1.565, 3.318, 16.425], [4.314, 4.843, 20.985], [7.906, 1.755, 18.16], [2.129, 9.952, 15.016], [8.126, 4.378, 13.923], [2.011, 0.714, 19.053], [6.326, 6.782, 22.171], [3.695, 8.24, 16.048], [4.611, 2.205, 21.52], [5.078, 7.326, 21.426], [8.438, 8.436, 20.656], [8.756, 3.309, 16.259], [6.693, 8.05, 22.98], [5.613, 1.941, 16.877], [2.744, 4.282, 15.802], [6.427, 4.601, 16.148], [4.039, 3.075, 15.312], [8.46, 9.737, 19.844], [2.981, 3.202, 19.359], [1.35, 1.835, 17.804], [9.816, 10.113, 19.309], [4.126, 8.482, 18.656], [10.92, 0.91, 16.956], [1.421, 7.569, 15.286], [1.65, 8.869, 17.331], [4.313, 1.731, 16.062], [8.711, 2.547, 11.065], [3.784, 4.65, 19.273]]}, "run_times": ["melt and quench of 2 cells with the learned potential PET-MAD, 64 runs (186 atoms): 2,482 to 6,458 s each on 4 vCPUs (AMD EPYC, Intel Xeon).", "r²SCAN relaxation, 127 runs (186 atoms): 178 to 1,046 s each on 16 vCPUs (AMD EPYC, Intel Xeon).", "HSE06 single point, 4 runs (186 atoms): 775 to 1,343 s each on 16 vCPUs (AMD EPYC, Intel Xeon)."]}